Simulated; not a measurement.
{"series": "Core levels after adsorption of the compounds MF3 on bare monoclinic HfO₂(001)", "what_changes": "the central atom M", "about": "These values are gathered from the members' own records, and the series may have further members that aren't given here. A pair of members is compared in the methods that have both. The methods disagree on it if two put it in opposite orders, each by more than any stated margin, and it's otherwise too close to tell if one is within that margin. Signs are counted likewise. A percentage is null where the mean size is within the margin. Agreement between methods doesn't show that they're right.", "quantities": [{"quantity": "shift of the named atom's line from the free molecule's, in eV", "methods_and_checks": ["Plane-wave PAW DFT in VASP 6.6.1, as the difference of total energies with and without a core hole, corrected on a surface for the hole's periodic images. Each functional takes the same structure, which r²SCAN+rVV10 in our DFT code relaxed, mostly from a learned potential's proposal. Each element's binding energies are tied to one measured line, so the functionals' agreement on their size shows little, and it's their changes between members that test them. The runs have a frozen core, and on our test molecules r²SCAN's 2p shifts of Al, Si, P and S were on average 6 to 7% larger than all-electron PySCF's, by up to 0.6 eV, and some metals' were off by as large a share or more. A small shift whose initial- and final-state parts nearly cancel can be off by a larger one. A member with unlike atoms of an element gives the sort that its note names. Unless the quantity names an element, that atom can be of another element from one member to the next, as the one that binds comes first. Outside metals each face has its own zero, its vacuum level, so a change of binding energy between faces includes that of their potentials, and spectra wouldn't show it as it stands. Members can differ in their site and coverage, and their own records have the known errors."], "members": [{"member": "BF3", "note": "1s of B in BF3, bonded to 3 F, and to O of the surface; counted from free BF3's B bonded to 3 F; its own record has a doubt; its sort is unchecked against measurements", "r²SCAN": -2.8, "HSE06": -2.81, "PBEsol": -2.77}, {"member": "NF3", "note": "1s of F in NF3, bonded to N, and to Hf of the surface; counted from free NF3's F bonded to N; its own record has a doubt; its sort is unchecked against measurements. Its energy was slow to settle, probably as electrons drifted into a level that the hole pulls down, so every functional's value may include some or all of that transfer. Its values, but for PBEsol's, are from a second start, which stops sooner, with less transfer of electrons, and where a transfer is real the first may be the better.", "HSE06": -1.73, "PBEsol": -1.93}]}, {"quantity": "F 1s binding energy from the clean face's vacuum level, in eV", "methods_and_checks": ["Plane-wave PAW DFT in VASP 6.6.1, as the difference of total energies with and without a core hole, corrected on a surface for the hole's periodic images. Each functional takes the same structure, which r²SCAN+rVV10 in our DFT code relaxed, mostly from a learned potential's proposal. Each element's binding energies are tied to one measured line, so the functionals' agreement on their size shows little, and it's their changes between members that test them. The runs have a frozen core, and on our test molecules r²SCAN's 2p shifts of Al, Si, P and S were on average 6 to 7% larger than all-electron PySCF's, by up to 0.6 eV, and some metals' were off by as large a share or more. A small shift whose initial- and final-state parts nearly cancel can be off by a larger one. A member with unlike atoms of an element gives the sort that its note names. Unless the quantity names an element, that atom can be of another element from one member to the next, as the one that binds comes first. Outside metals each face has its own zero, its vacuum level, so a change of binding energy between faces includes that of their potentials, and spectra wouldn't show it as it stands. Members can differ in their site and coverage, and their own records have the known errors."], "members": [{"member": "BF3", "note": "1s of F in BF3, bonded to B, and to Hf of the surface; the mean of 1 at 692.20 and 1 at 692.55 in r²SCAN; its own record has a doubt; its sort is unchecked against measurements", "r²SCAN": 692.37, "HSE06": 692.33, "PBEsol": 692.31}, {"member": "NF3", "note": "1s of F in NF3, bonded to N, and to Hf of the surface; its own record has a doubt; its sort is unchecked against measurements. Its energy was slow to settle, probably as electrons drifted into a level that the hole pulls down, so every functional's value may include some or all of that transfer. Its values, but for PBEsol's, are from a second start, which stops sooner, with less transfer of electrons, and where a transfer is real the first may be the better.", "HSE06": 693.12, "PBEsol": 692.84}]}, {"quantity": "shift from the substrate's own line, of a surface atom that the species has changed, in eV", "methods_and_checks": ["Plane-wave PAW DFT in VASP 6.6.1, as the difference of total energies with and without a core hole, corrected on a surface for the hole's periodic images. Each functional takes the same structure, which r²SCAN+rVV10 in our DFT code relaxed, mostly from a learned potential's proposal. Each element's binding energies are tied to one measured line, so the functionals' agreement on their size shows little, and it's their changes between members that test them. The runs have a frozen core, and on our test molecules r²SCAN's 2p shifts of Al, Si, P and S were on average 6 to 7% larger than all-electron PySCF's, by up to 0.6 eV, and some metals' were off by as large a share or more. A small shift whose initial- and final-state parts nearly cancel can be off by a larger one. A member with unlike atoms of an element gives the sort that its note names. Unless the quantity names an element, that atom can be of another element from one member to the next, as the one that binds comes first. Outside metals each face has its own zero, its vacuum level, so a change of binding energy between faces includes that of their potentials, and spectra wouldn't show it as it stands. Members can differ in their site and coverage, and their own records have the known errors."], "members": [{"member": "BF3", "note": "4f7/2 of surface Hf bonded to 4 O, and to F of the species; its own record has a doubt; its sort is unchecked against measurements", "r²SCAN": 0.27, "HSE06": 0.29, "PBEsol": 0.3}, {"member": "NF3", "note": "4f7/2 of surface Hf bonded to 5 O, and to F of the species; its sort is unchecked against measurements", "r²SCAN": 0.12, "HSE06": 0.14, "PBEsol": 0.13}], "agreement": {"margin": 0.1, "all methods": {"on_each_member's_sign": {"agree": 2, "disagree": 0}, "on_each_pair's_order": {"agree": 1, "disagree": 0}}, "HSE06 against r²SCAN": {"on_each_member's_sign": {"agree": 2, "disagree": 0}, "on_each_pair's_order": {"agree": 1, "disagree": 0}, "mean_difference": 0.02, "mean_absolute_difference_as_percent_of_the_mean_size": 10.3, "mean_absolute_difference_in_changes_between_members_as_percent_of_their_mean_size": 0.0}, "PBEsol against r²SCAN": {"on_each_member's_sign": {"agree": 2, "disagree": 0}, "on_each_pair's_order": {"agree": 1, "disagree": 0}, "mean_difference": 0.02, "mean_absolute_difference_as_percent_of_the_mean_size": 10.3, "mean_absolute_difference_in_changes_between_members_as_percent_of_their_mean_size": 13.3}}}]}